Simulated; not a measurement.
{"formula": "KFe2Se3", "space_group": "Cmcm", "property": "infrared spectrum", "method": {"name": "r²SCAN, from the harmonic vibrations at Γ and the Born charges, with those charges from Berry phases, and with the electronic permittivity in HSE06", "program": "dft", "known_error": "In our tests of r²SCAN on 200 measured infrared and Raman lines of 41 crystals, half of the frequencies were within 1.6% and nine in ten within 7%, soft ones worst, but no intensity was compared with a measurement; none of those tests was on a magnet."}, "notes": ["In our tests HSE06's electronic permittivity was 5% below the measured one in MnO, and 7 to 25% below PBEsol+U's in four oxides.", "By symmetry, the optical modes are 5Ag + 6B1g + 3B2g + 4B3g, seen in Raman spectra alone; 4B1u + 5B2u + 4B3u, seen in infrared spectra alone; and 2Au, seen in neither.", "Only a few kinds of bond are examined in naming a mode's motion, so it may also stretch others.", "The magnetic order has less symmetry than the atoms, and the modes are averaged over its domains, so any splitting that it causes is left out.", "The lines are at their harmonic, transverse frequencies. Stability away from Γ wasn't calculated. Intensities are areas, averaged over directions and for a mole of the formula as it's written. A relative one has the largest as 100, and is null where symmetry forbids the line. Brackets give the direction of the field that is absorbed. Only the main shares of the kinetic energy are given.", "The remaining notes are on the crystal's structure and ground state.", "r²SCAN can choose the wrong magnetic order, or give one to a crystal that really has none."], "caution": "Some of these results are doubtful; see the notes after them.", "values": {"infrared_active_lines": 13, "strongest_line_cm-1": 246, "its_intensity_km_per_mol": 338, "total_intensity_km_per_mol": 663, "highest_polar_longitudinal_frequency_cm-1": 314, "lines": [{"frequency_cm-1": 18, "symmetry": "B1g", "relative_intensity": null, "raman_active": true, "kinetic_energy": "Se 89%"}, {"frequency_cm-1": 50, "symmetry": "B2u (∥ b)", "relative_intensity": 15, "raman_active": false, "kinetic_energy": "K 77%, Se 23%"}, {"frequency_cm-1": 60, "symmetry": "Ag", "relative_intensity": null, "raman_active": true, "kinetic_energy": "K 96%"}, {"frequency_cm-1": 60, "symmetry": "B2u (∥ b)", "relative_intensity": 2, "raman_active": false, "kinetic_energy": "Se 79%"}, {"frequency_cm-1": 68, "symmetry": "B2g", "relative_intensity": null, "raman_active": true, "kinetic_energy": "Se 74%, Fe 26%"}, {"frequency_cm-1": 69, "symmetry": "B1g", "relative_intensity": null, "raman_active": true, "kinetic_energy": "K 96%"}, {"frequency_cm-1": 72, "symmetry": "B1u (∥ c)", "relative_intensity": 10, "raman_active": false, "kinetic_energy": "K 66%, Se 19%"}, {"frequency_cm-1": 73, "symmetry": "B3u (∥ a)", "relative_intensity": 19, "raman_active": false, "kinetic_energy": "K 86%"}, {"frequency_cm-1": 75, "symmetry": "B3g", "relative_intensity": null, "raman_active": true, "kinetic_energy": "K 99%"}, {"frequency_cm-1": 75, "symmetry": "Ag", "relative_intensity": null, "raman_active": true, "kinetic_energy": "Se 94%"}, {"frequency_cm-1": 80, "symmetry": "B3u (∥ a)", "relative_intensity": 0, "raman_active": false, "kinetic_energy": "Se 91%"}, {"frequency_cm-1": 84, "symmetry": "B1u (∥ c)", "relative_intensity": 2, "raman_active": false, "kinetic_energy": "Se 46%, Fe 31%, K 23%"}, {"frequency_cm-1": 89, "symmetry": "B1g", "relative_intensity": null, "raman_active": true, "kinetic_energy": "Se 74%, Fe 23%"}, {"frequency_cm-1": 103, "symmetry": "B3g", "relative_intensity": null, "raman_active": true, "kinetic_energy": "Se 70%, Fe 29%"}, {"frequency_cm-1": 104, "symmetry": "Ag", "relative_intensity": null, "raman_active": true, "kinetic_energy": "Se 69%, Fe 30%"}, {"frequency_cm-1": 114, "symmetry": "Au", "relative_intensity": null, "raman_active": false, "kinetic_energy": "Se 64%, Fe 36%"}, {"frequency_cm-1": 140, "symmetry": "B1g", "relative_intensity": null, "raman_active": true, "kinetic_energy": "Se 78%, Fe 22%"}, {"frequency_cm-1": 145, "symmetry": "B2u (∥ b)", "relative_intensity": 0, "raman_active": false, "kinetic_energy": "Se 73%, Fe 27%"}, {"frequency_cm-1": 175, "symmetry": "B3g", "relative_intensity": null, "raman_active": true, "kinetic_energy": "Se 99%"}, {"frequency_cm-1": 181, "symmetry": "B3u (∥ a)", "relative_intensity": 5, "raman_active": false, "kinetic_energy": "Se 95%"}, {"frequency_cm-1": 198, "symmetry": "B2g", "relative_intensity": null, "raman_active": true, "kinetic_energy": "Fe 100%", "motion": "stretches Fe–Se"}, {"frequency_cm-1": 199, "symmetry": "Ag", "relative_intensity": null, "raman_active": true, "kinetic_energy": "Se 98%", "motion": "stretches Fe–Se"}, {"frequency_cm-1": 220, "symmetry": "Au", "relative_intensity": null, "raman_active": false, "kinetic_energy": "Fe 64%, Se 36%", "motion": "stretches Fe–Se"}, {"frequency_cm-1": 227, "symmetry": "B1u (∥ c)", "relative_intensity": 3, "raman_active": false, "kinetic_energy": "Fe 57%, Se 43%", "motion": "stretches Fe–Se"}, {"frequency_cm-1": 245, "symmetry": "B3g", "relative_intensity": null, "raman_active": true, "kinetic_energy": "Fe 71%, Se 29%", "motion": "stretches Fe–Se"}, {"frequency_cm-1": 246, "symmetry": "B1u (∥ c)", "relative_intensity": 100, "raman_active": false, "kinetic_energy": "Fe 69%, Se 31%", "motion": "stretches Fe–Se"}, {"frequency_cm-1": 255, "symmetry": "B1g", "relative_intensity": null, "raman_active": true, "kinetic_energy": "Fe 72%, Se 28%", "motion": "stretches Fe–Se"}, {"frequency_cm-1": 257, "symmetry": "B2g", "relative_intensity": null, "raman_active": true, "kinetic_energy": "Fe 74%, Se 26%", "motion": "stretches Fe–Se"}, {"frequency_cm-1": 267, "symmetry": "B3u (∥ a)", "relative_intensity": 21, "raman_active": false, "kinetic_energy": "Fe 56%, Se 44%", "motion": "stretches Fe–Se"}, {"frequency_cm-1": 279, "symmetry": "B2u (∥ b)", "relative_intensity": 2, "raman_active": false, "kinetic_energy": "Fe 66%, Se 34%", "motion": "stretches Fe–Se"}, {"frequency_cm-1": 292, "symmetry": "Ag", "relative_intensity": null, "raman_active": true, "kinetic_energy": "Fe 64%, Se 36%", "motion": "stretches Fe–Se"}, {"frequency_cm-1": 308, "symmetry": "B2u (∥ b)", "relative_intensity": 15, "raman_active": false, "kinetic_energy": "Fe 69%, Se 31%", "motion": "stretches Fe–Se"}, {"frequency_cm-1": 313, "symmetry": "B1g", "relative_intensity": null, "raman_active": true, "kinetic_energy": "Fe 71%, Se 29%", "motion": "stretches Fe–Se"}]}, "structure": {"cell": {"a": 9.346, "b": 11.753, "c": 5.694}, "sites": [["K", "4c", 0, 0.1664, 0.25], ["Fe", "8e", 0.355, 0, 0], ["Se", "4c", 0, 0.6227, 0.25], ["Se", "8g", 0.2185, 0.8849, 0.25]], "relaxed_in": "r²SCAN", "starting_structure": "a calculated one from the Materials Project"}, "ground_state": {"method": "r²SCAN", "program": "dft", "energy_above_hull_meV_per_atom": 0, "magnetic_order": "antiferromagnetic"}, "notes_on_the_results": {"notes": ["Those differ slightly, which adds to the error of any difference between the runs, and can by itself fail a check.", "The Born charges, as means over directions and each element's atoms, are 1.43 for K, 1.20 for Fe and −1.28 for Se. A line's dipole needn't follow from the mean Born charges, since their principal values run from 0.43 to 2.49 for Fe and from −2.17 to −0.08 for Se.", "The lowest vibration at Γ, at 18 cm⁻¹, is too near zero to tell whether the crystal would distort.", "The remaining notes are on the crystal's structure and ground state.", "Without a U, the gap in r²SCAN of a compound with moments on an open d shell can be several times too narrow."]}, "run_times": {"this_property": ["r²SCAN finite-difference Γ-point phonons with their ground state (24 atoms, 40 k-points, spin-polarised): 12 min on 16 vCPUs (AMD EPYC).", "r²SCAN single point with Berry-phase polarisation, 23 runs (24 atoms, 105 k-points, spin-polarised): 37 s to 2.8 min each on 16 vCPUs (AMD EPYC), summing to 52 min.", "HSE06 single point (24 atoms, 12 k-points, spin-polarised): 73 s on 16 vCPUs (AMD EPYC).", "HSE06 DFPT permittivity and Born charges with their ground state (24 atoms, 12 k-points, further k-points of its own for the field's response, spin-polarised): 18 min on 32 vCPUs (AMD EPYC).", "r²SCAN finite-difference Γ-point phonons with their ground state (24 atoms, 168 k-points, spin-polarised): 7.0 h on 16 vCPUs (AMD EPYC).", "Together these used 138 vCPU-hours."]}}